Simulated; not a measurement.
{"formula": "FeSeO4·H2O", "space_group": "C2/c", "property": "electric field gradients and quadrupole couplings", "method": {"name": "r²SCAN+U (U = 2.5 eV on Fe)", "program": "dft", "known_error": "In our tests on 74 crystals, none a known magnet or with a U, 83 quadrupole couplings lay typically 10% from the measured ones, but small ones can be far off, and in four salts with nearly degenerate d orbitals Fe's Mössbauer splittings were mostly 1.6 to 3 times too large."}, "notes": ["The gradients are for atoms at rest. Vzz is the tensor's principal value of largest size. A coupling is the size of eQVzz/h, for the isotope's tabulated quadrupole moment Q (Stone, IAEA, INDC(NDS)-0833, 2021). A site's number counts its element's sites in the structure's order.", "The gradients are those of the magnetic state, whose order, uneven filling of the orbitals or slight distortion can give a site a gradient or an asymmetry that the structure's symmetry forbids. Where it makes a site's atoms differ, the largest is given. An NQR line leaves out the hyperfine field of that order, which would split it.", "Our tests had no ²H. Where water or a CH₃, NH₃ or NH₄ group turns, a measured coupling is an average, and can be far smaller.", "The remaining notes are on the crystal's structure and ground state.", "In our tests on oxides, the gap in r²SCAN with a U missed measured ones by 0.5 eV on average, and was about as often too wide as too narrow.", "r²SCAN+U can choose the wrong magnetic order, or give one to a crystal that really has none."], "caution": "Some of these results are doubtful; see the notes after them.", "structure": {"cell": {"a": 7.143, "b": 8.027, "c": 7.725, "beta": 116.26}, "sites": [["Fe", "4c", 0.25, 0.25, 0], ["H", "8f", 0.0804, 0.0414, 0.7044], ["Se", "4e", 0, 0.4135, 0.25], ["O", "4e", 0, 0.8863, 0.25], ["O", "8f", -0.0091, 0.2993, 0.4218], ["O", "8f", 0.2107, 0.4659, 0.8422]], "relaxed_in": "r²SCAN+U (U = 2.5 eV on Fe)", "starting_structure": "a calculated one from the Open Quantum Materials Database"}, "values": {"sites": {"Fe": {"Vzz_1e21_V_per_m2": 17.5, "asymmetry": 0.27}, "H": {"Vzz_1e21_V_per_m2": 3.27, "asymmetry": 0.09, "isotope": "2H", "quadrupole_coupling_size_MHz": 0.226, "highest_NQR_line_MHz": 0.175}, "Se": {"Vzz_1e21_V_per_m2": -3.5, "asymmetry": 0.86}, "O1": {"Vzz_1e21_V_per_m2": -10.6, "asymmetry": 0.95, "Vzz_axis": "at 90° to the line to its nearest atom, an H", "isotope": "17O", "quadrupole_coupling_size_MHz": 6.54, "highest_NQR_line_MHz": 1.74}, "O2": {"Vzz_1e21_V_per_m2": 17.9, "asymmetry": 0.11, "Vzz_axis": "towards a neighbouring Se", "isotope": "17O", "quadrupole_coupling_size_MHz": 11.1, "highest_NQR_line_MHz": 3.31}, "O3": {"Vzz_1e21_V_per_m2": 16.9, "asymmetry": 0.27, "Vzz_axis": "towards a neighbouring Se", "isotope": "17O", "quadrupole_coupling_size_MHz": 10.5, "highest_NQR_line_MHz": 3.1}}}, "ground_state": {"method": "r²SCAN+U", "program": "dft", "energy_above_hull_meV_per_atom": 40, "magnetic_order": "antiferromagnetic"}, "notes_on_the_results": {"notes": ["By Löwdin's projections, O1's p orbital along the axis of Vzz holds 1.89 electrons, and the two across it 1.60 each on average; O2's p orbital along the axis of Vzz holds 1.38 electrons, and the two across it 1.82 each on average; O3's p orbital along the axis of Vzz holds 1.39 electrons, and the two across it 1.82 each on average. These counts move charge from anions to cations, so they compare only between sites with like neighbours, and to about 0.03 electron. In our tests such counts followed large changes of a gradient, but not always those of about 10%.", "Where the asymmetry is near 1, Vzz's sign and axis say little.", "The remaining notes are on the crystal's structure and ground state.", "The electrons with a U may settle in several states, and this is the lowest that a search found in this cell."]}, "run_times": {"this_property": ["r²SCAN+U single point with electric field gradients (36 atoms, 120 k-points, spin-polarised): 56 s on 16 vCPUs (Intel Xeon).", "r²SCAN+U single point (36 atoms, 120 k-points, spin-polarised): 62 s on 16 vCPUs (Intel Xeon).", "Together these used 31 vCPU-minutes."]}}